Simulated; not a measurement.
{"formula": "YH2", "space_group": "Fm-3m", "property": "relaxed structure and ground state", "method": {"name": "BEEF-vdW", "program": "VASP 6.6.1", "in_general": "The crystal is relaxed with density functional theory in VASP, a plane-wave PAW code, using BEEF-vdW, a nonlocal van der Waals functional that was trained on molecules, solids and surfaces, with spin. DFT starts from a learned potential's guess (PET-MAD or PET-OMat) where that lies near the starting structure, and from the starting structure too where the guess goes far. A few collinear magnetic orders are tried wherever a moment survives, and the relaxation keeps the starting symmetry unless such an order lowers it. All this is at 0 K, for perfectly ordered crystals, without zero-point energy, spin–orbit coupling or a Hubbard U. VASP gives the energies, forces and stresses, and our own optimiser moves the atoms and the cell, with the stress corrected for the finite cutoff."}, "values": {"volume_Å3_per_atom": 11.83, "density_g_per_cm3": 4.25, "formation_energy_eV_per_atom": -0.658, "band_gap_eV": 0.0, "magnetic_order": "none"}, "structure": {"cell": {"a": 5.216}, "sites": [["Y", "4a", 0, 0, 0], ["H", "8c", 0.25, 0.25, 0.25]], "relaxed_in": "BEEF-vdW", "starting_structure": "a measured one from the Crystallography Open Database", "before_relaxation": {"space_group": "Fm-3m", "cell": {"a": 5.199}, "sites": [["Y", "4a", 0, 0, 0], ["H", "8c", 0.25, 0.25, 0.25]]}}, "measured": ["Measured at an unlisted temperature: a = 5.199 Å (Wyckoff, Crystal Structures, volume 1, 1963; COD 9009050). The relaxed volume is 1.0% larger."], "notes_on_the_results": {"notes": ["Relaxed YH₂: space group Fm-3m, 3 atoms in the primitive cell, 11.83 Å³ per atom, 4.25 g/cm³", "Neighbours: Y has 8 H at 2.26 Å and 12 Y at 3.69 Å [YH₈ cube]. H has 4 Y at 2.26 Å.", "Formation energy: −0.658 eV per atom, from hcp Y (space group P6_3/mmc) and H₂ molecules.", "Magnetism: no moments. No lower state came from starting with parallel spins. The first, coarse run had moments, which died in the relaxation.", "Band gap (BEEF-vdW): none, so it is a metal. The density of states at the Fermi level, averaged over about 0.1 eV, is 0.24 per eV per atom."]}, "run_times": {"this_calculation": ["The learned potential PET-MAD, first guess at the structure, which DFT may not use (3 atoms): 15 s on 4 vCPUs (Intel Xeon).", "VASP, BEEF-vdW single point, 3 runs (3 atoms, light settings): from 9 s (9×9×9 k-mesh, spin-polarised) to 14 s (9×9×9 k-mesh) on 16 vCPUs, summing to 34 s.", "The learned potential PET-OMat, finite-difference Hessian to precondition DFT's relaxation, 3 runs (3 atoms): 12 to 14 s each on 4 vCPUs (Intel Xeon), summing to 38 s.", "VASP, BEEF-vdW relaxation, 3 runs (3 atoms, 3 steps): from 24 s (15×15×15 k-mesh) to 51 s (8×8×8 k-mesh, spin-polarised) on 16 vCPUs, summing to 2.0 min.", "VASP, BEEF-vdW single point with band energies (3 atoms, 11×11×11 k-mesh, bands at 108 k-points): 20 s on 16 vCPUs (Intel Xeon).", "Together these used 50 vCPU-minutes."]}}